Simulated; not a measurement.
{"formula": "NpSnCl6", "space_group": "R-3", "property": "electric field gradients and quadrupole couplings", "method": {"name": "r²SCAN+U (U = 1 eV on Np)", "program": "dft", "known_error": "In our tests on 74 crystals, none a known magnet or with a U, 83 quadrupole couplings lay typically 10% from the measured ones, but small ones can be far off, and in four salts with nearly degenerate d orbitals Fe's Mössbauer splittings were mostly 1.6 to 3 times too large."}, "notes": ["The gradients are for atoms at rest. Vzz is the tensor's principal value of largest size. A coupling is the size of eQVzz/h, for the isotope's tabulated quadrupole moment Q (Stone, IAEA, INDC(NDS)-0833, 2021).", "Spin–orbit coupling is left out, which can move the gradients at and beside Np and Sn. In our tests it moved some heavy elements' by next to nothing, and Bi's in Bi₂Se₃ by over half.", "The gradients are those of the magnetic state, whose order, uneven filling of the orbitals or slight distortion can give a site a gradient or an asymmetry that the structure's symmetry forbids. Where it makes a site's atoms differ, the largest is given. An NQR line leaves out the hyperfine field of that order, which would split it.", "The remaining notes are on the crystal's structure and ground state.", "The ground state's moments on neptunium are the spins alone, without the orbital moments that spin–orbit coupling brings. The real moments on neptunium, and their order, may be quite different, or they may vanish.", "r²SCAN+U can choose the wrong magnetic order, or give one to a crystal that really has none."], "caution": "The crystal's structure or ground state is in some doubt; see the notes after the results.", "structure": {"cell": {"a": 6.683, "c": 18.792}, "sites": [["Np", "3a", 0, 0, 0], ["Sn", "3b", 0, 0, 0.5], ["Cl", "18f", 0.0112, 0.3261, 0.9195]], "relaxed_in": "r²SCAN+U (U = 1 eV on Np)", "starting_structure": "a calculated one from the Open Quantum Materials Database"}, "values": {"sites": {"Np": {"Vzz_1e21_V_per_m2": null}, "Sn": {"Vzz_1e21_V_per_m2": -0.35, "asymmetry": 0.0}, "Cl": {"Vzz_1e21_V_per_m2": 8.34, "asymmetry": 0.41, "Vzz_axis": "at 27° to its shortest bond (to Np)", "isotope": "35Cl", "quadrupole_coupling_size_MHz": 16.5, "highest_NQR_line_MHz": 8.47}}}, "ground_state": {"method": "r²SCAN+U", "program": "dft", "energy_above_hull_meV_per_atom": 74, "magnetic_order": "ferromagnetic", "kind_of_order_is_decided_in_this_method": false}, "notes_on_the_results": {"notes": ["In 10²¹ V/m², Vzz comes out as −1.88 (asymmetry 0.00) at Np. That isn't given as a value, since the f shell may be partly filled, and this calculation can't be relied on for which of its orbitals are filled.", "By Löwdin's projections, Cl's p orbital along the axis of Vzz holds 1.67 electrons, and the two across it 1.85 each on average. These counts move charge from anions to cations, so they compare only between sites with like neighbours, and to about 0.03 electron. In our tests an imbalance of under 0.2 electron followed the gradient poorly.", "The remaining notes are on the crystal's structure and ground state.", "The magnetic order is undecided, since the lowest states are too close to rank with confidence.", "The gap depends on the order: in r²SCAN+U and on the same k-points, another state, with opposed spins and no net moment, has a gap that is 0.08 eV wider.", "The electrons with a U may settle in several states, and this is the lowest that a search found in this cell."]}, "run_times": {"this_property": ["r²SCAN+U single point with electric field gradients (8 atoms, 200 k-points, spin-polarised): 30 s on 4 vCPUs (AMD EPYC).", "r²SCAN+U single point (8 atoms, 200 k-points, spin-polarised): 33 s on 4 vCPUs (AMD EPYC).", "Together these used 4.2 vCPU-minutes."]}}